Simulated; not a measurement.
{"what": "The least recoil energy that knocks Al off a surface, as in sputtering and in the ion step of plasma atomic layer etching", "surface": "bare Al(111), then modified (added O: 3 in the cell, or 3.6 per nm²)", "kick": "It's given to the Al atom, along the outward normal.", "series": "Other records change the material, its ending, the modifier, its coverage, the kicked atoms or the angle.", "method": "Born–Oppenheimer molecular dynamics in plane-wave PAW DFT, with r²SCAN in VASP, a cutoff of 400 eV and no dipole correction. It has a shifted 2×2 mesh, Gaussian smearing of 0.2 eV, whose free energy it follows, and the PAW files Al and O.", "search": "The kicked atoms are given one common velocity, and the rest start still, at 0 K. Velocity Verlet moves them on VASP's forces, with no thermostat and a time step that keeps each move under about 0.1 Å. As bonds stretch, the electrons are solved again from spin-polarised starts, and a lower state is taken. A trial near the threshold then goes back to about where that state became the lower. The energy that it still gains is added to the outward motion of the kicked atoms and their ligands. A trial ends once the leading atom has turned back, or has come clear, with whatever it carries, by 2.5 Å more than the covalent radii's sum and at least 4 Å, or by 0.8 Å less once it's over the whole slab and pulled by under 0.2 eV/Å. One that does neither in 1.6 ps or 700 steps, or that nears the slab's next image, counts as not leaving. One that is clear counts as leaving if it has energy to spare. That is its kinetic energy along the normal, less the binding that remains and the numerical drift of the total energy, of which a hot molecule, or one with atoms that weren't kicked, is charged only its rise's share. The binding comes from the slab and the fragment calculated apart, each neutral and as it stands. Kicks are tried until one that takes it off and one that doesn't lie within 6%. That assumes that a stronger kick never does less, which can fail where the atom runs into others or can take them with it. Where that seemed likely, a weaker kick was tried too.", "limits": "This is one site and one direction, and counts only the first flight. What leaves is taken to be neutral, and the electrons stay in their lowest state that was found. Their total spin is free to change, which a real flight may be too quick for, and would then cost more. There are no vibrations, which would spread the threshold, and no spin–orbit coupling, which would lower it for a heavy open-shell atom. It isn't the ion energy at which sputtering begins, since an ion passes on only part of its energy, and that has to be turned outwards.", "check_against_measurements": "Three thresholds in r²SCAN were checked against electron-beam damage. A threshold's largest part is the energy to free an atom, which was checked by 24 elements' cohesive energies, without zero-point or spin–orbit terms. In r²SCAN those are a mean of 0.36 eV (6%) off, and the differences between elements 0.51 eV (25%), of which 94% have the right sign. The three thresholds meet the marks that were set beforehand, but those differences miss theirs, of 20%, so a comparison between elemental solids is rough. Al's own cohesive energy is 3.61 eV, 6.5% over the measured one (Kittel, 2005). Its bonds to other elements weren't checked.", "slab": "Al₆₀O₃, over 83 Å². The slab was cut from the bulk crystal, with 5 atomic layers. The lowest 2 are held at the bulk's places. The modified layer is the lowest, in r²SCAN+rVV10 in our DFT code, of those that learned potentials proposed after 7,258 trial structures. A plasma leaves a layer that is less ordered, and often thicker. Its lattice is r²SCAN+rVV10's, from our DFT code. Its free atoms were relaxed in r²SCAN in VASP, to a largest force of 0.03 eV/Å.", "threshold_in_r²SCAN": {"eV": 6.66, "between_eV": [6.426, 6.779], "found": "where the spare energy vanishes, by interpolation", "the_Al_leaves_just_above_it_as": "Al", "ratio_to_the_frozen_removal_energy": 1.07}, "the_kicked_atoms": {"about": "In r²SCAN, before the kick. Bonds are judged by distance, up to 1.25 times the covalent radii's sum, but none is counted between a compound's cations, and only one for an H on a non-metal. Bader's charges scatter by about 0.1 e between like atoms.", "kicked_mass_Da": 27.0, "depth_of_the_Al_under_the_highest_atom_Å": 0.61, "bonds_to_the_rest_Å": {"Al–Al": [2.75, 2.75, 2.85, 2.85, 2.93, 2.93], "Al–O": [1.82, 1.82]}, "Bader_charges_e": {"the_kicked_Al": 1.35, "mean_of_the_atoms_that_hold_it": {"Al": 0.2, "O": -1.74}}}, "frozen_removal_energy": {"about": "The energy to take the kicked atoms far away with every atom frozen, theirs and the slab's, as single points on the r²SCAN structure. The slab and the free atoms are each neutral, and each the lowest that a few starting spins led to. The other methods start from r²SCAN's electronic states, and only rVV10 has long-range dispersion. Nothing relaxes, so it's more than a desorption energy.", "eV": {"r²SCAN": 6.25, "r²SCAN+rVV10": 6.43, "PBEsol": 6.26, "RPBE": 5.2}, "the_methods": "agree that it costs energy", "spread_eV": 1.23, "spread_%_of_r²SCAN's": 19.7, "moments_in_r²SCAN_μB": {"free Al": 1, "the slab that is left": 0.07}}, "trials_in_r²SCAN": [{"kick_eV": 6.426, "outcome": "Al comes clear, but would fall back", "after_fs": 193, "steps_calculated": 101, "highest_rise_Å": 5.14, "kinetic_energy_along_the_normal_eV": 0.04, "binding_that_remains_eV": 0.32, "spare_eV": -0.25, "gained_by_changes_of_spin_state_eV": 0.02, "drift_of_the_total_energy_%_of_the_kick": -0.5}, {"kick_eV": 6.779, "outcome": "Al leaves", "after_fs": 135, "steps_calculated": 74, "highest_rise_Å": 5.13, "kinetic_energy_along_the_normal_eV": 0.46, "binding_that_remains_eV": 0.35, "spare_eV": 0.12, "gained_by_changes_of_spin_state_eV": 0.04, "drift_of_the_total_energy_%_of_the_kick": -0.1}, {"kick_eV": 9.051, "outcome": "Al leaves", "after_fs": 84, "steps_calculated": 58, "highest_rise_Å": 5.1, "kinetic_energy_along_the_normal_eV": 2.97, "binding_that_remains_eV": 0.4, "spare_eV": 2.59, "gained_by_changes_of_spin_state_eV": 0.03, "drift_of_the_total_energy_%_of_the_kick": -0.2}], "the_slowest_flight_that_left": {"about": "In r²SCAN, after the kick of 6.779 eV. The rise, the kinetic energy and the pull are along the normal, for the centre of mass of the kicked atoms with any ligands that hung on them, less any that have broken away. Their moment is that within the PAW spheres, which hold only part of it.", "columns": ["fs", "rise_Å", "kinetic_energy_eV", "the_cell's_potential_energy_eV", "pull_back_eV_per_Å", "moment_μB"], "rows": [[7.82, 0.54, 6.41, 0.33, 0.81, 0.0], [15.87, 1.08, 6.01, 0.62, 0.96, 0.0], [22.83, 1.52, 5.39, 1.26, 1.8, 0.0], [31.91, 2.06, 4.3, 2.27, 2.15, 0.0], [42.25, 2.59, 3.17, 3.08, 2.04, 0.0], [52.24, 3.03, 2.33, 3.81, 1.74, 0.0], [66.47, 3.55, 1.53, 4.61, 1.4, 0.0], [83.8, 4.06, 0.89, 5.27, 1.06, 0.0], [104.8, 4.54, 0.63, 5.38, 0.39, 0.1], [128.79, 5.02, 0.48, 5.57, 0.25, 0.1]], "hardest_pull_eV_per_Å": 2.15, "at_a_rise_of_Å": 2.06, "as_Al_comes_clear": {"angle_from_the_normal_deg": 27, "kinetic_energy_of_its_sideways_motion_eV": 0.11, "kinetic_energy_of_the_slab_eV": 0.55, "largest_move_of_an_atom_of_the_slab_Å": 0.87}}, "least_energy_of_a_particle_that_could_give_the_kick": {"about": "By the kinematics of one elastic head-on collision, from the r²SCAN threshold. They hold only for one direct hit from behind the atom, as by an electron that has crossed a thin foil, and aren't thresholds for a plasma's ions.", "an_ion_eV": {"He": 14.8, "Ne": 6.81, "Ar": 6.92, "Kr": 9.04, "Xe": 11.8}, "an_electron_keV": 76.3}, "tests_of_the_method": {"The frozen removal energy in r²SCAN on a shifted 4×4 mesh": {"eV": 6.34, "difference_eV": 0.09, "difference_%": 1.4}}, "structure": {"about": "In Å, with atoms counted from 0.", "cell": [[9.77, 0.0, 0.0], [-4.885, 8.461, 0.0], [0.0, 0.0, 24.1]], "symbols": ["Al", "Al", "Al", "Al", "Al", "Al", "Al", "Al", "Al", "Al", "Al", "Al", "Al", "Al", "Al", "Al", "Al", "Al", "Al", "Al", "Al", "Al", "Al", "Al", "Al", "Al", "Al", "Al", "Al", "Al", "Al", "Al", "Al", "Al", "Al", "Al", "Al", "Al", "Al", "Al", "Al", "Al", "Al", "Al", "Al", "Al", "Al", "Al", "Al", "Al", "Al", "Al", "Al", "Al", "Al", "Al", "Al", "Al", "Al", "Al", "O", "O", "O"], "positions": [[-1.628, 2.82, 2.0], [-1.628, 5.64, 2.0], [-4.071, 7.051, 2.0], [0.814, 1.41, 2.0], [0.814, 4.23, 2.0], [3.256, 0.0, 2.0], [3.256, 2.82, 2.0], [3.256, 5.64, 2.0], [0.814, 7.051, 2.0], [5.699, 1.41, 2.0], [5.699, 4.23, 2.0], [8.141, 0.0, 2.0], [-0.814, 1.41, 4.303], [-0.814, 4.23, 4.303], [-3.256, 5.64, 4.303], [1.628, 0.0, 4.303], [1.628, 2.82, 4.303], [-0.814, 7.051, 4.303], [4.071, 1.41, 4.303], [4.071, 4.23, 4.303], [1.628, 5.64, 4.303], [6.513, 0.0, 4.303], [6.513, 2.82, 4.303], [4.071, 7.051, 4.303], [-0.023, -0.011, 6.66], [-0.013, 2.812, 6.683], [-2.444, 4.216, 6.683], [-2.43, 7.022, 6.664], [2.432, 1.388, 6.654], [-0.007, 5.631, 6.689], [4.878, -0.019, 6.677], [4.885, 2.796, 6.66], [2.41, 4.228, 6.663], [2.428, 7.036, 6.677], [7.322, 1.404, 6.668], [4.869, 5.621, 6.654], [-4.096, 7.044, 9.003], [0.806, 1.403, 9.008], [-1.628, 2.822, 9.027], [-1.648, 5.644, 9.023], [3.258, -0.02, 9.04], [0.825, 4.216, 9.022], [0.808, 7.041, 9.05], [5.71, 1.402, 9.067], [3.262, 2.796, 9.003], [3.237, 5.633, 9.039], [8.127, 0.006, 9.067], [5.695, 4.221, 9.008], [-3.323, 5.654, 11.341], [1.573, 0.011, 11.352], [-0.77, 1.492, 11.377], [-0.825, 4.212, 11.381], [-0.93, 7.075, 11.5], [1.672, 2.77, 11.34], [1.707, 5.553, 11.499], [6.603, 0.157, 11.561], [4.078, 1.459, 11.386], [4.106, 4.189, 11.352], [4.109, 7.082, 11.385], [6.56, 2.9, 11.378], [0.005, 5.649, 12.143], [0.009, 8.486, 12.174], [7.344, -1.389, 12.174]], "held_atoms": [0, 1, 2, 3, 4, 5, 6, 7, 8, 9, 10, 11, 12, 13, 14, 15, 16, 17, 18, 19, 20, 21, 22, 23], "kicked_atoms": [55], "direction_of_the_kick": [0, 0, 1], "moves_of_over_0.2_Å_by_the_end_of_the_trial_at_6.779_eV": {"Al 40": [0.09, 0.01, 0.25], "Al 42": [0.0, 0.0, 0.28], "Al 45": [-0.04, 0.08, 0.25], "Al 51": [0.1, 0.17, 0.06], "Al 52": [-0.08, 0.02, 0.44], "Al 54": [0.06, -0.06, 0.44], "Al 55": [-0.3, -0.52, 5.13], "Al 56": [0.31, 0.12, 0.42], "Al 58": [-0.05, 0.33, 0.43], "O 60": [0.06, 0.11, 0.31], "O 61": [-0.59, 0.14, 0.62], "O 62": [0.41, -0.44, 0.62]}}, "run_times": ["r²SCAN relaxation in VASP (63 atoms): 480 s on 32 vCPUs (Intel Xeon).", "single point in VASP (r²SCAN), 7 runs (62 to 63 atoms): 97 to 429 s each on 32 vCPUs (AMD EPYC, Intel Xeon).", "single points of a free atom or molecule in VASP, in several spin states (r²SCAN) (1 atoms): 30 s on 16 vCPUs (AMD EPYC).", "a leg of a r²SCAN trajectory in VASP, 5 runs (63 atoms): 1,799 to 7,889 s each on 32 vCPUs (AMD EPYC, Intel Xeon).", "single points in VASP (r²SCAN, r²SCAN+rVV10, PBEsol, RPBE), 2 runs (62 to 63 atoms): 189 to 217 s each on 32 vCPUs (AMD EPYC, Intel Xeon).", "single points of a free atom or molecule in VASP, in several spin states (r²SCAN, r²SCAN+rVV10, PBEsol, RPBE) (1 atoms): 40 s on 16 vCPUs (AMD EPYC).", "r²SCAN single point in VASP, with Bader's charges by critic2 (63 atoms): 138 s on 32 vCPUs (Intel Xeon)."]}